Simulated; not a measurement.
{"formula": "Y3RhIn2Al3", "space_group": "P-62m", "property": "relaxed structure and formation energy", "method": {"name": "r²SCAN", "program": "dft", "known_error": "On alloys and other crystals with few anions or none in our tests, it missed measured formation enthalpies by 0.05 eV per atom and volumes by 1.5% on average. Its competing phases and elements may have used any of our builds. Put on one zero, their energies agreed within 0.13 meV per atom in nine of ten, but about one magnetic run in fifty ended in another state."}, "notes": ["A learned potential took the relaxation's first steps, and DFT finished it. No distortion of lower symmetry was looked for, except any that an order of spins or orbitals brings, so the crystal may be unstable against one.", "The hull is built from a list of measured and predicted phases of these elements, in the same method. Most of those were relaxed by a learned potential and then loosely by DFT, which in a few left the potential's cell as it was.", "In our tests the cohesive energies of 22 transition metals missed by 0.4 eV per atom on average, and a compound carries its elements' errors in proportion.", "The states at the Fermi level are averaged over about 0.1 eV.", "Our list of phases has no other structure of this formula, so none was compared."], "values": {"formation_energy_eV_per_atom": -0.742, "energy_above_hull_meV_per_atom": 15, "cohesive_energy_eV_per_atom": 4.45, "band_gap_eV": 0.0, "states_at_fermi_level_per_eV_per_atom": 0.32, "unenhanced_sommerfeld_coefficient_mJ_per_K2_per_mol_of_atoms": 0.75, "density_g_per_cm3": 5.76, "volume_Å3_per_atom": 21.8, "magnetic_order": "none", "dimensions_of_bonding": 3, "is_polar": false, "nearest_neighbours_Å": {"Rh–Al": 2.72, "Y–Rh": 2.86, "In–Al": 2.87}, "neighbours": {"Y": "1 Rh at 2.86 Å, 4 In at 3.11 Å and 6 Al (4 at 3.32 and 2 at 3.50 Å)", "Rh": "6 Al at 2.72 Å and 3 Y at 2.86 Å", "In": "3 Al at 2.87 Å and 6 Y at 3.11 Å", "Al": "2 Rh at 2.72 Å, 2 Al at 2.74 Å, 2 In at 2.87 Å and 6 Y (4 at 3.32 and 2 at 3.50 Å)"}, "shortest_distances_of_other_pairs_Å": {"Y–Y": 3.79}, "lowest_mixture_of_other_formulas": [{"formula": "Y2Rh3Al9", "space_group": "Cmcm", "share_of_atoms": 0.518, "formation_energy_eV_per_atom": -0.894, "structure_is_from": "the Materials Project"}, {"formula": "YIn", "space_group": "Cmcm", "share_of_atoms": 0.296, "formation_energy_eV_per_atom": -0.621, "structure_is_by_analogy": true}, {"formula": "Y3In2", "space_group": "I4/mcm", "share_of_atoms": 0.185, "formation_energy_eV_per_atom": -0.592, "structure_is_by_analogy": true}], "energy_above_that_mixture_meV_per_atom": 15}, "structure": {"cell": {"a": 7.158, "c": 4.423}, "sites": [["Y", "3f", 0.3998, 0, 0], ["Rh", "1a", 0, 0, 0], ["In", "2d", "1/3", "2/3", 0.5], ["Al", "3g", 0.779, 0, 0.5]], "relaxed_in": "r²SCAN", "before_relaxation": {"source": "a calculated one from the Alexandria database", "space_group": "P-62m", "cell": {"a": 7.544, "c": 4.536}, "sites": [["Y", "3f", 0.3874, 0, 0], ["Rh", "1a", 0, 0, 0], ["In", "2d", "1/3", "2/3", 0.5], ["Al", "3g", 0.7831, 0, 0.5]]}}, "notes_on_the_results": {"notes": ["The formation energy is relative to hcp Y (ferromagnetic in r²SCAN, unlike the real metal; the moments lower that metal by about 40 meV per Y atom), fcc Rh, tetragonal In and fcc Al.", "The YIn in the mixture lies 17 meV per atom below a measured form, which is in space group Pm-3m (COD 1539397).", "No lower state came from starting with parallel spins."]}, "run_times": {"relaxation_and_ground_state": ["The learned potential PET-MAD, first guess at the structure, which DFT may not use (9 atoms): 11 s on 4 vCPUs (AMD EPYC).", "r²SCAN single point, 5 runs (9 atoms): from 8 s (200 k-points, light settings) to 15 s (539 k-points) on 4 vCPUs (AMD EPYC), summing to 60 s.", "r²SCAN relaxation (9 atoms, 243 k-points, 4 steps): 17 s on 4 vCPUs (AMD EPYC).", "r²SCAN relaxation (9 atoms, 539 k-points, 3 steps): 13 s on 16 vCPUs (Intel Xeon).", "r²SCAN single point with band energies (9 atoms, 324 k-points, bands at 116 k-points): 12 s on 16 vCPUs (AMD EPYC).", "Together these used 13 vCPU-minutes."]}}